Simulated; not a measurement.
{"formula": "ScTi2In", "space_group": "Ama2", "property": "orbital make-up of the electronic states", "method": {"name": "r²SCAN, with Löwdin's projections of the states", "program": "our DFT code", "known_error": "In our tests on 61 crystals, our DFT code and VASP agreed within 0.05 eV on a centre and 1 point on a share nine times in ten, but another choice of orbitals often changes a share by 10 to 60% of itself, and typically moves a centre by 0.1 eV, or by 0.3 for an early metal's d and 0.7 for a metal's p."}, "notes": ["Our DFT code projects the states on free atoms' orbitals, made orthogonal by Löwdin's method, and our own script averages over energy, so counts and shares are approximate.", "A shell's centre is the mean energy of the middle 80% of its filled states, over all its element's atoms, and its marks are the means around their 10% and 90% points. Its count includes its share of the bonds, so a formally empty shell has one too.", "Energies are from the Fermi level, and states are counted down to −17 eV. A shell may have gaps between its marks, so its centre is a mean and needn't be a level. Weight in a distant band can pull a mark far out, and the centre too.", "Densities of states are of both spins, and are converged to about 5%, except beside narrow peaks and in dips. Those at the Fermi level are averaged over about 0.1 eV, so beside a steep edge they take in its tail.", "The rest of the states lies in shells that aren't named, such as most elements' outer s, or in no orbital, as between the atoms. Most metals' empty p shells aren't projected on, so their neighbours' counts and shares take in part of that weight.", "The d shell of Sc is wide enough to take in part of the neighbours' states, so its weight in the filled states and at the Fermi level can be too high.", "These states are calculated without spin–orbit coupling, which would split In 5p.", "The remaining notes are on the crystal's structure and ground state.", "r²SCAN can give a metal moments that are too large, or that the real one lacks, and can choose the wrong order."], "values": {"filled_shells": {"Sc 3d": {"electrons_per_atom": 1.9, "centre_eV": -1.42, "lower_mark_eV": -3.9, "upper_mark_eV": -0.4}, "Ti 3d": {"electrons_per_atom": 2.8, "centre_eV": -1.25, "lower_mark_eV": -2.8, "upper_mark_eV": -0.4}, "In 5s": {"electrons_per_atom": 1.2, "centre_eV": -6.11, "lower_mark_eV": -7.3, "upper_mark_eV": -3.5}, "In 5p": {"electrons_per_atom": 2.9, "centre_eV": -2.13, "lower_mark_eV": -4.2, "upper_mark_eV": -0.8}}, "states_at_the_fermi_level_per_eV_per_atom": 0.44, "mean_states_per_eV_per_atom_in_ranges_from_the_fermi_level": {"−1.5 to 0 eV": 1.09, "−0.3 to 0 eV": 0.5, "0 to 0.3 eV": 0.45, "0 to 1.5 eV": 1.06}, "shares_at_the_fermi_level_percent": {"Ti 3d": 61, "Sc 3d": 26, "In 5p": 5, "the rest": 8}, "states_at_the_fermi_level_per_eV_per_atom_of_its_element": {"Sc 3d": 0.45, "Ti 3d": 0.53, "In 5s": 0.006, "In 5p": 0.089}}, "structure": {"cell": {"a": 4.913, "b": 10.195, "c": 6.425}, "sites": [["Sc", "4b", 0.25, 0.1028, 0], ["Ti", "4b", 0.25, 0.1014, 0.5051], ["Ti", "4b", 0.25, 0.3605, 0.7652], ["In", "4b", 0.25, 0.3416, 0.2515]], "relaxed_in": "r²SCAN", "starting_structure": "a calculated one from the Open Quantum Materials Database"}, "ground_state": {"method": "r²SCAN", "program": "our DFT code", "energy_above_hull_meV_per_atom": 33, "magnetic_order": "ferromagnetic"}, "notes_on_the_results": {"notes": ["Within 1.5 eV of the Fermi level the density of states, per eV and atom and averaged over about 0.1 eV, is highest (1.84) at −1.20 eV. It stays above half of that from −1.78 to −0.53 eV, which reaches beyond those 1.5 eV. Within 1.5 eV of the Fermi level it is lowest (0.40) at +0.10 eV."]}, "run_times": {"this_property": ["Our DFT code, r²SCAN single point with density of states (8 atoms, 7×7×7 k-mesh, 2,016-point k-mesh for the density of states, spin-polarised): 1.7 min on 16 vCPUs (Intel Xeon)."]}}